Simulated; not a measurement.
{"material": "amorphous Si₇₇Y₂₃ oxide", "family": "silicate glasses and oxynitrides", "design": {"base": "Si", "second": "Y", "second_percent": 23, "third": null, "third_percent": 0, "fourth": null, "fourth_percent": 0, "nitrogen": 0}, "nominal_atomic_percent": {"O": 65.34, "Si": 26.69, "Y": 7.97}, "method": "One cell of this glass, which learned potentials quenched from the melt and DFT then relaxed. One cell's values scatter about the glass's. Springs kept the hot anions from pairing. So fast a quench leaves more disorder than a real glass has, and the composition may really crystallise or unmix. VASP then calculated the cells in r²SCAN+rVV10 at one k-point, without spin. A cell counts as relaxed if no force is over 0.15 eV/Å. A learned potential proposes how the ions follow a strain or a field, and directions in which it slides are pinned. That can leave one cell's modulus a fifth too high. The moduli are Voigt's averages, an upper bound. Neighbours are counted within 1.32 times the cation's usual distance to its three nearest anions, and their means are over the cations. The mean bond length averages each kind of bond's median. The formation energy is from the elements' crystals and molecules, whose runs had their own cutoff and k-meshes, with no correction. The electrons' responses are plain r²SCAN's. The spectrum is of independent electrons on a finer mesh, with the empty bands raised by HSE06's shift. Tauc's line is fitted where α is 30,000 to 200,000 per cm, and no gap is given where it ends well below the cells' lowest transitions. The index is at 633 nm, from ε∞ in a finite field, with that spectrum's dispersion.", "check_against_measurements": {"summary": "Against measurements on dense films and bulk glasses of oxides and oxynitrides, this method's mean error, and its root-mean-square error in a change, were: density 1% low and 5% (45 cases); Young's modulus 18% low and 21% (29 cases); index 1% high and 3% (34 cases); dielectric constant κ 3% low and 37% (76 cases); Tauc gap 13% low and 23% (31 cases, and 1 with no value). Over amorphous materials of all sorts, they were 1% high and 2% for 50 bond lengths, and 1% high and 13% for 53 coordination numbers. No formation energy or thermal conductivity was compared.", "properties": {"density": {"bar": "met", "least_change_taken_as_resolved": "12%"}, "Young's modulus": {"bar": "missed, with an error in a change of 21% (23% among films), against a bar of 11% and 64% for predicting no change", "least_change_taken_as_resolved": "26%"}, "refractive index": {"bar": "missed, with an error in a change of 4.1% among films, against a bar of 3.5% and 19% for predicting no change", "least_change_taken_as_resolved": "7%"}, "dielectric constant κ": {"bar": "missed, with an error in a change of 37% (45% among films), against a bar of 15% and 90% for predicting no change", "least_change_taken_as_resolved": "45%"}, "Tauc gap": {"bar": "missed, with an error in a change of 23%, against a bar of 9% and 39% for predicting no change", "least_change_taken_as_resolved": "26%"}, "mean bond length": {"bar": "missed, with an error in a change of 2.7% among films, against a bar of 2% and 22% for predicting no change", "least_change_taken_as_resolved": "4%"}, "mean coordination number": {"bar": "missed, with an error in a change of 13% (15% among films), against a bar of 10% and 69% for predicting no change", "least_change_taken_as_resolved": "17%"}}}, "atoms_in_the_cell": {"O": 66, "Si": 27, "Y": 8}, "density_g_per_cm3": 3.052, "youngs_modulus_gpa": 70.734, "mean_coordination": 4.514, "mean_bond_length_angstrom": 1.835, "formation_energy_ev_per_atom": -3.18, "static_dielectric_constant": 6.688, "refractive_index": 1.609, "tauc_gap_ev": 6.607, "bulk_modulus_gpa": 46.844, "shear_modulus_gpa": 28.331, "electronic_dielectric_constant": 2.553, "hse06_gap_between_levels_at_gamma_ev": 6.183, "failures": [], "structure_from_the_learned_potential": {"cubic_cell_side_angstrom": 11.171, "positions_angstrom": {"O": [[11.038, 7.874, 1.994], [8.632, 6.859, 9.255], [4.028, 10.782, 10.32], [10.894, 10.97, 7.235], [4.035, 9.402, 5.75], [7.759, 0.882, 3.772], [4.527, 10.976, 7.704], [2.704, 4.123, 8.884], [0.843, 3.375, 5.268], [7.668, 0.183, 6.94], [3.549, 3.586, 1.854], [4.264, 2.021, 9.206], [1.723, 1.727, 9.806], [0.886, 3.393, 1.561], [7.258, 8.706, 8.026], [6.424, 5.557, 0.41], [2.039, 5.771, 1.08], [5.62, 4.783, 6.227], [6.499, 7.885, 3.216], [0.915, 9.264, 9.109], [6.395, 0.442, 9.301], [1.971, 8.055, 4.367], [7.76, 9.317, 5.061], [9.95, 2.031, 5.921], [10.717, 9.511, 4.684], [11.013, 7.13, 10.334], [7.839, 4.106, 9.89], [5.937, 9.642, 1.334], [9.086, 5.672, 0.378], [4.114, 5.75, 10.358], [0.714, 1.048, 2.704], [1.967, 6.678, 8.994], [6.933, 2.928, 5.103], [1.987, 10.117, 1.766], [10.733, 0.429, 10.037], [2.036, 4.847, 3.487], [9.684, 4.7, 5.216], [8.949, 8.322, 0.243], [10.529, 10.255, 1.008], [4.121, 6.161, 7.784], [6.22, 2.369, 7.501], [5.438, 0.606, 5.176], [3.296, 2.663, 4.352], [8.565, 1.955, 8.648], [2.999, 4.719, 5.952], [4.048, 8.67, 3.192], [8.26, 0.102, 0.124], [10.169, 2.903, 3.409], [9.929, 1.673, 1.154], [8.656, 6.757, 6.629], [2.19, 10.942, 4.391], [7.751, 3.517, 1.284], [9.876, 8.679, 7.857], [3.318, 1.011, 2.299], [5.585, 2.11, 2.99], [11.018, 6.918, 5.324], [1.105, 8.785, 6.655], [4.271, 6.881, 5.2], [5.866, 7.762, 10.23], [4.657, 7.245, 1.316], [7.976, 4.186, 7.293], [8.742, 9.2, 2.656], [10.303, 3.773, 8.624], [2.124, 8.432, 11.019], [8.708, 6.932, 4.077], [2.26, 1.948, 7.364]], "Si": [[9.523, 6.303, 5.326], [4.268, 5.663, 6.272], [6.675, 3.616, 6.542], [5.361, 8.436, 2.208], [2.263, 3.923, 4.786], [0.086, 9.48, 7.7], [7.771, 4.701, 0.228], [3.216, 5.648, 9.036], [3.954, 2.376, 2.838], [11.051, 2.313, 2.196], [3.579, 8.291, 4.722], [5.275, 6.581, 11.1], [2.113, 4.438, 1.886], [10.403, 3.265, 4.996], [0.548, 8.378, 5.177], [6.424, 1.574, 4.385], [7.236, 1.225, 8.078], [8.546, 7.75, 7.896], [7.95, 8.333, 3.787], [9.864, 0.307, 0.171], [4.703, 0.462, 9.161], [8.731, 3.641, 8.635], [9.889, 8.857, 1.567], [2.762, 2.501, 8.832], [1.23, 7.786, 9.871], [2.043, 0.114, 2.857], [9.456, 6.941, 10.635]], "Y": [[3.352, 0.544, 5.959], [7.583, 1.534, 1.682], [11.112, 1.773, 8.256], [6.109, 9.791, 6.486], [2.032, 7.77, 1.92], [1.884, 10.72, 10.793], [9.358, 11.063, 5.397], [6.879, 9.522, 10.549]]}}, "structure_relaxed_by_dft": {"cubic_cell_side_angstrom": 11.117, "positions_angstrom": {"O": [[11.009, 7.816, 2.007], [8.628, 6.813, 9.187], [4.023, 10.706, 10.287], [10.917, 10.952, 7.176], [4.001, 9.383, 5.77], [7.711, 0.835, 3.705], [4.527, 10.958, 7.684], [2.691, 4.116, 8.859], [0.81, 3.362, 5.274], [7.658, 0.185, 6.921], [3.495, 3.567, 1.823], [4.278, 2.039, 9.24], [1.738, 1.722, 9.815], [0.832, 3.351, 1.51], [7.194, 8.674, 8.018], [6.342, 5.444, 0.564], [2.004, 5.735, 1.02], [5.56, 4.723, 6.108], [6.504, 7.888, 3.142], [0.88, 9.21, 9.089], [6.382, 0.46, 9.279], [1.986, 8.005, 4.347], [7.735, 9.282, 5.037], [9.868, 2.03, 5.923], [10.677, 9.444, 4.661], [10.975, 7.038, 10.301], [7.718, 4.145, 9.821], [5.913, 9.684, 1.3], [9.009, 5.595, 0.394], [4.096, 5.718, 10.339], [0.68, 1.02, 2.709], [1.983, 6.663, 8.917], [6.966, 2.895, 5.065], [1.981, 10.039, 1.784], [10.691, 0.447, 9.922], [1.952, 4.823, 3.438], [9.591, 4.678, 5.181], [8.92, 8.241, 0.255], [10.548, 10.165, 0.908], [4.164, 6.109, 7.757], [6.176, 2.362, 7.448], [5.419, 0.609, 5.151], [3.264, 2.69, 4.344], [8.516, 1.988, 8.631], [2.928, 4.781, 5.907], [4.063, 8.719, 3.2], [8.245, 0.007, 0.054], [10.094, 2.873, 3.395], [9.857, 1.604, 1.133], [8.59, 6.761, 6.566], [2.154, 10.879, 4.41], [7.701, 3.344, 1.213], [9.789, 8.712, 7.784], [3.284, 1.002, 2.32], [5.541, 2.115, 2.977], [10.983, 6.852, 5.307], [1.11, 8.711, 6.645], [4.298, 6.887, 5.172], [5.942, 7.623, 10.242], [4.61, 7.261, 1.33], [7.916, 4.206, 7.255], [8.747, 9.222, 2.629], [10.242, 3.813, 8.608], [2.13, 8.378, 10.969], [8.693, 6.922, 4.013], [2.285, 1.953, 7.37]], "Si": [[9.469, 6.281, 5.28], [4.251, 5.652, 6.225], [6.647, 3.603, 6.483], [5.343, 8.473, 2.184], [2.209, 3.938, 4.762], [0.092, 9.453, 7.663], [7.693, 4.616, 0.26], [3.225, 5.632, 9.0], [3.916, 2.381, 2.83], [10.953, 2.273, 2.173], [3.579, 8.289, 4.709], [5.26, 6.5, 0.005], [2.05, 4.405, 1.836], [10.315, 3.249, 4.976], [0.563, 8.313, 5.159], [6.407, 1.566, 4.341], [7.208, 1.238, 8.044], [8.495, 7.73, 7.852], [7.943, 8.33, 3.74], [9.834, 0.28, 0.112], [4.694, 0.473, 9.151], [8.666, 3.677, 8.608], [9.88, 8.805, 1.542], [2.771, 2.502, 8.846], [1.226, 7.73, 9.829], [2.015, 0.094, 2.873], [9.412, 6.855, 10.595]], "Y": [[3.329, 0.559, 5.955], [7.439, 1.363, 1.596], [11.074, 1.823, 8.194], [6.082, 9.762, 6.442], [2.053, 7.712, 1.916], [1.867, 10.657, 10.762], [9.337, 11.012, 5.362], [6.851, 9.448, 10.431]]}}, "run_times": ["melt and quench on the learned potential PET-MAD-S 1.6 (with VASP's single points, to correct its pressure), 6 runs (98 to 101 atoms): 4,347 to 7,989 s each on 4 vCPUs (AMD EPYC, Intel Xeon).", "r²SCAN+rVV10 relaxation in VASP, 6 runs (98 to 101 atoms): 223 to 886 s each on 16 vCPUs (AMD EPYC, Intel Xeon).", "r²SCAN response to a field in VASP, 4 runs (101 atoms): 926 to 1,948 s each on 16 vCPUs (AMD EPYC, Intel Xeon).", "r²SCAN+rVV10 force constants in VASP, 4 runs (101 atoms): 650 to 3,383 s each on 16 vCPUs (AMD EPYC).", "r²SCAN+rVV10 elastic constants in VASP, 6 runs (98 to 101 atoms): 940 to 1,371 s each on 16 vCPUs (AMD EPYC).", "HSE06 levels in VASP, 4 runs (101 atoms): 181 to 242 s each on 16 vCPUs (AMD EPYC).", "r²SCAN optical spectrum in VASP, 4 runs (101 atoms): 385 to 689 s each on 16 vCPUs (AMD EPYC, Intel Xeon)."]}